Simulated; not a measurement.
{"formula": "SrLa2Al2O7", "space_group": "I4/mmm", "property": "point defect", "of": {"defect": "Al on La's site"}, "method": {"name": "HSE06 supercell at one k-point, with the atoms held where r²SCAN left them after a search in PBEsol, and corrected for its size", "program": "VASP 6.6.1, with our DFT code for the band gap and the permittivities, and pydefect 0.10.1 for the correction", "known_error": "This sort of defect wasn't checked systematically, but donors' levels deeper than 0.1 eV were 0.3 eV from measured ones on average, and anion vacancies' 0.5 eV; it binds localised holes less deeply than our study in r²SCAN, by up to 2 eV in the widest gaps."}, "notes": ["Charges from +2 to −2 were calculated, in a supercell of 108 atoms whose images lie 11.3 Å apart. There, at one mean-value k-point, away from Γ, VASP relaxed 18 defect structures with PBEsol, and then, with r²SCAN, the best at each charge that the defect held. A relaxation stops, often at its first step in the second functional, once it is predicted to gain under 4 meV more in the first or 8 meV in the second, and that gain is counted. One that runs out of steps may have up to 50 meV left. The size correction (after Kumagai and Oba) uses a static permittivity of 20 to 26 by axis.", "An electron that might trap itself beside it wasn't sought. Only the nearest neighbours are listed, so longer bonds may be left out.", "The remaining notes are on the crystal's structure and ground state.", "The gap in r²SCAN is typically 20 to 30% too narrow, by our tests."], "caution": "Some of these results are doubtful; see the notes after them.", "structure": {"cell": {"a": 3.751, "c": 20.582}, "sites": [["Sr", "2a", 0, 0, 0], ["La", "4e", 0, 0, 0.1801], ["Al", "4e", 0, 0, 0.4107], ["O", "2b", 0, 0, 0.5], ["O", "4e", 0, 0, 0.2992], ["O", "8g", 0, 0.5, 0.099]], "relaxed_in": "r²SCAN", "starting_structure": "a calculated one from the Materials Project"}, "values": {"host_band_gap_eV": 4.38, "stable_charges": [1, 0], "transition_levels": [{"charges": "+1/0", "above_valence_band_eV": 0.68, "below_conduction_band_eV": 3.69}]}, "ground_state": {"method": "r²SCAN", "program": "our DFT code", "energy_above_hull_meV_per_atom": 8, "magnetic_order": "none"}, "notes_on_the_results": {"notes": ["VASP then ran HSE06 on four of the defect's structures and on the perfect cell, with the atoms held. Those are the states that were stable in r²SCAN or might become so, and the hybrid hasn't tested any other charge. The valence-band top is the perfect cell's highest level, moved by r²SCAN's step from its k-point to the true top, and the gap of 4.4 eV is HSE06's by our DFT code.", "As the Fermi level rises through the gap, the defect's charge goes from +1 to 0. (+1/0) lies 0.68 eV above the valence-band top and 3.69 eV below the conduction-band bottom. No negative state was found to be stable in the gap (though the crossing (0/−1) lies only 0.17 eV inside the conduction band).", "Counting from the valence-band top, the study from r²SCAN's energies, in the same gap, has (+1/0) at 0.90 eV. That study's energy at a charge of +1 isn't plain r²SCAN's, whose self-interaction tends to spread a carrier. The trapped hole's energy is taken from its orbital, as calculated in the same structure without that carrier.", "At a charge of 0, it has 5 O at 1.82 to 1.97 Å, where La had 9 O at 2.45 to 2.69 Å (of which 4 O are now 3.11 Å away), and lies 0.5 Å off the site, and one O atom has moved 1.1 Å towards the defect's site. At a charge of +1, with one unpaired electron and 89% of the atoms' spin on two O, it has 5 O at 1.83 to 1.92 Å, where La had 9 O at 2.45 to 2.69 Å (of which 4 O are now 2.98 to 3.17 Å away), and lies 0.7 Å off the site, and one O atom has moved 1.4 Å towards the defect's site.", "With self-interaction taken out, the study in r²SCAN traps a hole 0.90 eV from the valence-band top, at a charge of +1. Methods can differ by half an eV or more on such a carrier, even on one structure.", "Much of the conduction-band bottom lies on La, whose 4f levels r²SCAN misplaces, so the defect's levels are less sure than usual.", "HSE06 often makes so wide a gap too narrow, by a few tenths of an eV or, in the widest, by over 2 eV, so levels may lie further from one edge or both than is given, and one just inside the true gap may be missed."]}, "run_times": {"this_property": ["Our DFT code, r²SCAN single point (12 atoms, 72 k-points): 7 s on 4 vCPUs (Intel Xeon Platinum 8488C).", "Our DFT code, HSE06 single point with band energies (12 atoms, 49 k-points, bands at 4 k-points): 49 s on 16 vCPUs (AMD EPYC).", "Our DFT code, r²SCAN single point with band energies (12 atoms, 144 k-points, bands at 4 k-points): 8 s on 4 vCPUs (Intel Xeon).", "Our DFT code, r²SCAN DFPT Γ-point phonons, permittivity and Born charges with their ground state (12 atoms, 72 k-points, further k-points of its own for the field's response): 82 s on 4 vCPUs (Intel Xeon Platinum 8124M).", "pydefect, finite-size charge corrections, 27 runs: 2 to 6 s each on 4 vCPUs, summing to 85 s.", "Its runs, timed or not, include those on the perfect crystal, and the semilocal search for the defect's structures."]}}